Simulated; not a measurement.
{"subject": "Diffusion of one Zn adatom on bare TiN(100)", "series": ["Adatoms on bare TiN(100), in which the adatom changes", "Zn adatoms on bare faces of compounds and semiconductors, in which the substrate changes"], "substrate": "The cell has Ti₃₆N₃₆ and one adatom, in 8.96 × 8.96 Å at 90°, and is 21.9 Å high. The slab was cut from the bulk crystal, with 4 atomic layers. The lowest 2 are held at the bulk's places. Its lattice constants are r²SCAN+rVV10's. The clean slab was relaxed in each semilocal method, also from one random shake, which found nothing lower by over 0.02 eV.", "method": {"r²SCAN+rVV10": "Plane-wave PAW in the DFT code, with a cutoff of 510 eV (the middle of a smooth one), 4 × 4 k-points shifted off Γ, Gaussian smearing of 0.15 eV extrapolated to zero, and a dipole correction. Sites and saddles were run without spin, unless a test of each found a lower magnetic state. Each site and saddle is converged to 0.03 eV/Å on DFT's own forces, and each saddle's DFT curvature along its path is negative or nearly zero, unless a doubt says otherwise. Forces had an SCF tolerance of 1e-6 eV an atom, which is looser than the default. Each energy had the default, and the program's search for lower electronic states.", "rev-vdW-DF2": "Converged in the same way in the same cell, with a cutoff of 510 eV. r²SCAN+rVV10's points didn't give its barriers, so it had a search of its own, from those paths.", "RPBE": "Converged in the same way in the same cell, with a cutoff of 510 eV. r²SCAN+rVV10's points didn't give its barriers, so it had a search of its own, from those paths.", "search": "The learned potential PET-MAD-S v1.6.0, corrected to this case's 21 r²SCAN+rVV10 points, proposed the structures. From 6 unlike places it found 2 sites and traced 3 paths between sites. Exchange with the surface's atoms isn't covered. Every energy here is DFT's, but which sites a saddle joins, and the stability of each point in other directions, rest on that corrected potential.", "left_out": "The energies have no zero-point or thermal part, and no spin–orbit coupling. The cell is neutral, and the surface has no defects but those named."}, "known_errors": ["Against 87 measured barriers on flat faces, mostly of metals, r²SCAN+rVV10's median error is 26% (0.08 eV), more often too high than too low, which misses our mark of 20%. Between cases that share an adatom or a substrate and differ by over 0.1 eV, it has the right order in 169 of 186 pairs, with a mean error of 47% of the mean difference. The measurements have errors too, and those of different laboratories sometimes differ severalfold. Only 9 of them aren't on metals (Ge(001), Si(001), TiO2(110), graphene), and there the median error is 31% (0.09 eV), or 26% in PBEsol.", "Against 26 measured adsorption energies of metal atoms, nearly all on metals, r²SCAN+rVV10's median error is 26% (0.53 eV; always guessing the measured median gives 15%), and it binds too strongly in 21. That misses our mark of 10%.", "A harder search from other starts, begun on another potential, was made for 19 random cases of this sort (4 slower ones, on the less symmetric faces above all, had not ended, and may do worse). It changed 1 of 18 barriers by over 0.03 eV (+0.12 eV), and 3 more had a value in only one of the searches. Rearranged structures are only met by chance, and it met one over 0.1 eV below the usual search's lowest in 4 of those cases. In one its lowest site was 0.1 eV (3%) lower.", "Thicker or wider slabs of this sort weren't tried with an adatom."], "meanings": "An adsorption energy is from the clean slab and the free atom, and is negative where the atom binds. A barrier for hopping is the highest saddle on the lowest route that was found from the adatom's lowest site to a copy of it, less that site's energy. A structure counts as rearranged, and not as a site, if an atom of the slab has left its place, or if the adatom lies over 2 Å below where it would touch the slab from above (by covalent radii).", "doubts": ["Some of these results are doubtful; see the notes after them."], "energies_eV": {"barrier for hopping, in the easiest direction": {"r²SCAN+rVV10": 0.035, "rev-vdW-DF2": 0.028, "RPBE": 0.018}, "adsorption energy": {"r²SCAN+rVV10": -0.45, "rev-vdW-DF2": -0.306, "RPBE": -0.026}}, "agreement_between_methods": ["The barrier for hopping spans 0.017 eV among these 3 methods, or 63% of their mean size.", "The adsorption energy spans 0.424 eV among these 3 methods, or 163% of their mean size.", "They agree on the sign of each energy that more than one of them gives."], "rates_per_second": {"about": "At 25, 100, 250 and 400 °C, for crossing one copy of that saddle from the site that its barrier counts from, by transition-state theory with no tunnelling or recrossing. Every method takes r²SCAN+rVV10's prefactors, which treat the adatom alone, on a held slab, as a quantum harmonic oscillator. The prefactors haven't been checked against measurements, and an error of 0.1 eV in a barrier changes a rate 49-fold at 25 °C and 5.6-fold at 400 °C.", "hopping, in the easiest direction": {"prefactor": "7.8e11, 7.8e11, 7.8e11, 7.8e11 (from vibrations of 0.6, 0.6 and 2.3 THz at the site, and 0.6 and 1.9 THz across the saddle)", "note": "The barrier is under 3 kT from 25 °C in r²SCAN+rVV10, rev-vdW-DF2 and RPBE. The motion is then no longer by separate hops, and the rate is only a scale.", "r²SCAN+rVV10": "2.0e11, 2.6e11, 3.6e11, 4.2e11", "rev-vdW-DF2": "2.6e11, 3.3e11, 4.2e11, 4.8e11", "RPBE": "3.9e11, 4.4e11, 5.2e11, 5.7e11", "fastest_over_slowest": "1.9, 1.7, 1.5, 1.3"}}, "routes_in_r²SCAN+rVV10": {"barrier for hopping, in the easiest direction": "Routes of this height span the whole plane. On the corrected potential one of them has 1 move, of 3.0 Å, and advances by (3.0, 0.0) Å."}, "sites_and_saddles_in_r²SCAN+rVV10": {"lowest site": {"nearest_neighbours_A": "1 N at 2.30, 2 Ti at 3.19, 2 Ti at 3.20", "height_over_the_clean_slab's_outermost_atom_A": 2.25, "most_displaced_atom_of_the_slab": "N, by 0.05 Å", "adatom's_Bader_charge_e": -0.09, "adatom's_Hirshfeld_moment_muB": 0.0, "change_in_the_work_function_eV": 0.86, "atoms_around_the_adatom_A": "Zn 0.00 0.00 0.00; N 0.01 0.00 -2.30; Ti -1.50 1.50 -2.38; Ti -1.50 -1.51 -2.38; Ti 1.51 1.50 -2.38; Ti 1.51 -1.51 -2.38; N -2.99 0.00 -2.26; N 0.01 2.99 -2.26; N 0.01 -3.00 -2.26; N 3.00 0.00 -2.26"}, "saddle of the hop": {"energy_over_the_lowest_site_eV": 0.035, "nearest_neighbours_A": "2 N at 2.93, 2 Ti at 3.03", "height_over_the_clean_slab's_outermost_atom_A": 2.5, "most_displaced_atom_of_the_slab": "Ti, by 0.02 Å", "adatom's_Bader_charge_e": -0.06, "adatom's_Hirshfeld_moment_muB": 0.0, "change_in_the_work_function_eV": 0.4, "adatom's_rough_share_of_the_motion_along_the_path": 1.0, "atoms_around_the_adatom_A": "Zn 0.00 0.00 0.00; N -1.51 0.01 -2.51; N 1.51 0.01 -2.51; Ti 0.00 -1.50 -2.63; Ti 0.00 1.51 -2.63; N -1.50 -2.98 -2.50; N 1.50 -2.98 -2.50; N -1.49 3.00 -2.50; N 1.50 3.00 -2.50"}}, "in_the_other_searches": {"rev-vdW-DF2": {"lowest site": {"nearest_neighbours_A": "1 Ti at 2.92", "size_of_the_adatom's_moment_muB": 0.0}, "saddle of the easiest hop": {"nearest_neighbours_A": "1 N at 3.04, 1 N at 3.10, 1 Ti at 3.16, 1 Ti at 3.20", "size_of_the_adatom's_moment_muB": 0.0}}, "RPBE": {"lowest site": {"nearest_neighbours_A": "1 Ti at 3.25", "size_of_the_adatom's_moment_muB": 0.0}, "saddle of the easiest hop": {"nearest_neighbours_A": "1 N at 3.95, 1 N at 3.97, 1 Ti at 3.98, 1 Ti at 4.25", "size_of_the_adatom's_moment_muB": 0.0}}}, "clean_surface": {"work_function_eV": {"r²SCAN+rVV10": 2.79, "rev-vdW-DF2": 3.18, "RPBE": 2.71}, "top_layer's_d_band_centre_from_the_Fermi_level_eV": {"r²SCAN+rVV10": {"Ti": 0.83}}}, "free_atom": {"moment_muB": {"r²SCAN+rVV10": 0.0, "rev-vdW-DF2": 0.0, "RPBE": 0.0}}, "notes_on_the_results": {"doubts": ["For the lowest site and saddle of the hop, the program warned in r²SCAN+rVV10 that some electron density remains in the middle of the vacuum.", "For the saddle of the hop and clean slab, the program warned in r²SCAN+rVV10 that it couldn't rule out a lower magnetic state.", "For the lowest site and saddle of the hop, the program warned in rev-vdW-DF2 that some electron density remains in the middle of the vacuum.", "For the lowest site and saddle of the hop, the program warned in RPBE that some electron density remains in the middle of the vacuum."]}, "run_times": ["r²SCAN+rVV10 relaxation of a clean slab (72 atoms): 568 s on 16 vCPUs (AMD EPYC).", "search for sites and paths on the learned potential PET-MAD-S v1.6.0 (73 atoms): 81 s on 8 vCPUs (AMD EPYC).", "r²SCAN+rVV10 single points that steer the search in the DFT code, 3 runs (73 atoms): 109 to 248 s each on 16 vCPUs (AMD EPYC 9755, Intel Xeon, Intel Xeon 6975P-C).", "search for sites and paths on the learned potential PET-MAD-S v1.6.0, corrected to the DFT points so far, 10 runs (73 atoms): 89 to 254 s each on 8 vCPUs (AMD EPYC, Intel Xeon).", "r²SCAN+rVV10 points that settle a minimum, and its search for lower states, in the DFT code (73 atoms): 2,682 s on 16 vCPUs (Intel Xeon).", "r²SCAN+rVV10 points that settle a saddle, and its search for lower states, in the DFT code, 3 runs (73 atoms): 368 to 1,268 s each on 16 vCPUs (AMD EPYC, Intel Xeon).", "r²SCAN+rVV10 single point of a clean slab, with the search for lower states, in the DFT code (72 atoms): 603 s on 16 vCPUs (AMD EPYC).", "r²SCAN+rVV10 states of a free atom in the DFT code (1 atoms): 29 s on 8 vCPUs (AMD EPYC).", "r²SCAN+rVV10 single points for the adatom's vibrations in the DFT code, 2 runs (73 atoms): 363 to 993 s each on 16 vCPUs (Intel Xeon).", "rev-vdW-DF2 relaxation of a clean slab, 2 runs (72 atoms): 22 to 269 s each on 16 vCPUs (AMD EPYC).", "rev-vdW-DF2 single point of a clean slab, with the search for lower states, in the DFT code (72 atoms): 230 s on 16 vCPUs (AMD EPYC).", "rev-vdW-DF2 states of a free atom in the DFT code (1 atoms): 20 s on 8 vCPUs (AMD EPYC).", "rev-vdW-DF2 points that settle a minimum, and its search for lower states, in the DFT code (73 atoms): 890 s on 16 vCPUs (Intel Xeon).", "rev-vdW-DF2 points that settle a saddle, and its search for lower states, in the DFT code, 2 runs (73 atoms): 96 to 483 s each on 16 vCPUs (AMD EPYC, Intel Xeon).", "rev-vdW-DF2 single points that steer the search in the DFT code (73 atoms): 57 s on 16 vCPUs (AMD EPYC).", "RPBE relaxation of a clean slab, 2 runs (72 atoms): 26 to 219 s each on 16 vCPUs (AMD EPYC).", "RPBE single point of a clean slab, with the search for lower states, in the DFT code (72 atoms): 207 s on 16 vCPUs (AMD EPYC).", "RPBE states of a free atom in the DFT code (1 atoms): 15 s on 8 vCPUs (AMD EPYC).", "RPBE points that settle a minimum, and its search for lower states, in the DFT code, 2 runs (73 atoms): 266 to 408 s each on 16 vCPUs (AMD EPYC).", "RPBE points that settle a saddle, and its search for lower states, in the DFT code, 3 runs (73 atoms): 224 to 496 s each on 16 vCPUs (AMD EPYC, Intel Xeon).", "RPBE single points that steer the search in the DFT code, 2 runs (73 atoms): 36 to 188 s each on 16 vCPUs (AMD EPYC)."]}